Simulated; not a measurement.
{"formula": "La2GaN3", "space_group": "C2/c", "property": "point defect", "of": {"defect": "Zr on La's site", "site": ["La", "8f", 0.2395, 0.2068, 0.8491]}, "method": {"name": "HSE06 supercell at one k-point, with the atoms held where r²SCAN left them after a search in PBEsol, and corrected for its size", "program": "VASP 6.6.1, with our DFT code for the band gap and the permittivities, and pydefect 0.10.1 for the correction"}, "notes": ["Charges from +1 to −1 were calculated, in a supercell of 72 atoms whose images lie 10.2 Å apart. There, at one mean-value k-point, away from Γ, VASP relaxed eleven defect structures with PBEsol, and then, with r²SCAN, the best at each charge that the defect held. A relaxation stops, often at its first step in the second functional, once it is predicted to gain under 4 meV more in the first or 8 meV in the second, and that gain is counted. One that runs out of steps may have up to 50 meV left. The size correction (after Kumagai and Oba) uses a static permittivity of 35 to 42 by axis. Of two sites it is on the one that is lowest at a charge of +1, by 0.10 eV in PBEsol. Its other charges were started only there, and on another site its levels may differ.", "VASP then ran HSE06 on four of the defect's structures and on the perfect cell, with the atoms held. Those are the states that were stable in r²SCAN or might become so, with any other spin that lay lowest in PBEsol but that neither of the two could hold, and the hybrid hasn't tested any other charge. The valence-band top is the perfect cell's highest level, moved by r²SCAN's step from its k-point to the true top, and the gap of 2.6 eV is HSE06's by our DFT code.", "Only the nearest neighbours are listed, so longer bonds may be left out.", "The remaining notes are on the crystal's structure and ground state.", "The gap in r²SCAN is typically 20 to 30% too narrow, by our tests."], "caution": "Some of these results are doubtful; see the notes after them.", "structure": {"cell": {"a": 5.714, "b": 10.932, "c": 11.993, "beta": 93.48}, "sites": [["La", "8f", 0.2391, 0.1053, 0.4252], ["La", "8f", 0.2395, 0.2068, 0.8491], ["Ga", "8f", 0.2308, 0.4985, 0.3372], ["N", "4e", 0, 0.5982, 0.25], ["N", "4e", 0, 0.9926, 0.25], ["N", "8f", 0.1741, 0.3229, 0.3703], ["N", "8f", 0.2176, 0.1005, 0.0286]], "relaxed_in": "r²SCAN", "starting_structure": "a calculated one from the Materials Project"}, "values": {"host_band_gap_eV": 2.63, "stable_charges": [1, 0], "further_charges_may_be_stable": true, "transition_levels": [{"charges": "+1/0", "above_valence_band_eV": 2.49, "below_conduction_band_eV": 0.14}]}, "ground_state": {"method": "r²SCAN", "program": "our DFT code", "energy_above_hull_meV_per_atom": 0, "magnetic_order": "none"}, "notes_on_the_results": {"notes": ["As the Fermi level rises through the gap, the defect's charge goes from +1 to 0. (+1/0) lies 2.49 eV above the valence-band top and 0.14 eV below the conduction-band bottom. No negative state was found to be stable in the gap (though the crossing (0/−1) lies only 0.14 eV inside the conduction band).", "Counting from the valence-band top, the study from r²SCAN's energies, in the same gap, has (+1/0) at 2.47 eV.", "At a charge of +1, it has 4 N at 2.06 to 2.36 Å, where La had 6 N at 2.46 to 2.80 Å (of which 2 N are now 3.07 to 3.10 Å away), and lies 0.4 Å off the site. At a charge of 0, with one unpaired electron and 64% of the atoms' spin on four La, it has 4 N at 2.06 to 2.30 Å, where La had 6 N at 2.46 to 2.80 Å (of which 2 N are now 3.06 to 3.14 Å away), and lies 0.4 Å off the site.", "Where Zr has a partly filled d or f shell, its levels are less sure, since its structures and spins come from semilocal functionals, and a hybrid too can misplace such a shell. Much of the conduction-band bottom lies on La, whose 4f levels r²SCAN misplaces, so the defect's levels are less sure than usual. At a charge of −1 the extra electrons spread widely from each of the search's usual starting structures that settled in PBEsol, whose conduction band lies too low. A DX centre isn't ruled out.", "HSE06 often makes so wide a gap too narrow, by a few tenths of an eV or, in the widest, by over 2 eV, so levels may lie further from one edge or both than is given, and one just inside the true gap may be missed."], "on_the_method": {"known_error": "Twenty donors' levels were 0.13 eV from measured ones on average, but the eight deeper than 0.1 eV were 0.3 off and the worst 1.2."}}, "run_times": {"this_property": ["Our DFT code, r²SCAN single point (24 atoms, 30 k-points): 16 s on 4 vCPUs (AMD EPYC).", "Our DFT code, HSE06 single point with band energies (24 atoms, 30 k-points, bands at 3 k-points): 4.5 min on 16 vCPUs (AMD EPYC).", "Our DFT code, r²SCAN single point with band energies (24 atoms, 75 k-points, bands at 4 k-points): 12 s on 16 vCPUs (AMD EPYC).", "Our DFT code, r²SCAN DFPT Γ-point phonons, permittivity and Born charges with their ground state (24 atoms, 48 k-points, further k-points of its own for the field's response): 1.7 min on 16 vCPUs (AMD EPYC).", "pydefect, finite-size charge corrections, 16 runs: 2 to 5 s each on 4 vCPUs (AMD EPYC), summing to 41 s.", "Its runs, timed or not, include those on the perfect crystal, and the semilocal search for the defect's structures."]}}